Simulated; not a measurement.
{"formula": "TlDySe2", "space_group": "R-3m", "property": "point defect", "of": {"defect": "Se vacancy"}, "method": {"name": "HSE06 supercell at one k-point, with the atoms held where r²SCAN+rVV10 left them after a search in PBEsol, and corrected for its size", "program": "VASP 6.6.1, with our DFT code for the band gap and the permittivities, our DFT code for the step to the valence-band top, and pydefect 0.10.1 for the correction", "known_error": "Seven anion vacancies' levels were 0.5 eV from measured ones on average. Any check of this hybrid's levels against measurement, here or in the notes, used r²SCAN's step from the supercell's highest filled level to the valence-band top. None was repeated with the hybrid's own step, which is used here. That step is calculated in our DFT code, and is taken to be the same in VASP."}, "notes": ["Charges from +2 to 0 were calculated, in a supercell of 48 atoms whose images lie 11.5 Å apart. There, at one mean-value k-point, away from Γ, VASP relaxed six defect structures with PBEsol, and then, with r²SCAN+rVV10, the best at each charge that the defect held. A relaxation stops, often at its first step in the second functional, once it is predicted to gain under 4 meV more in the first or 8 meV in the second, and that gain is counted. One that runs out of steps may have up to 50 meV left. The size correction (after Kumagai and Oba) uses a static permittivity of 19 to 25 by axis.", "The remaining notes are on the crystal's structure and ground state.", "Dy is calculated as trivalent, with its 4f electrons held in the core, so their moment and levels are left out. Its PAW file is pslibrary's, regenerated with an added f projector that was set by agreement with VASP.", "The gap in r²SCAN+rVV10 is typically 20 to 30% too narrow, by our tests.", "The ground state's values with spin–orbit coupling are our DFT code's without it, plus the changes that VASP finds in r²SCAN, since our DFT code can't add it with our PAW files that hold 4f electrons in the core."], "caution": "Some of these results are doubtful; see the notes after them.", "values": {"host_band_gap_eV": 1.7, "stable_charges": [2, 1, 0], "further_charges_may_be_stable": true, "transition_levels": [{"charges": "+2/+1", "above_valence_band_eV": 0.63, "below_conduction_band_eV": 1.07}, {"charges": "+1/0", "above_valence_band_eV": 0.88, "below_conduction_band_eV": 0.82}]}, "structure": {"cell": {"a": 4.127, "c": 23.085}, "sites": [["Tl", "3a", 0, 0, 0], ["Dy", "3b", 0, 0, 0.5], ["Se", "6c", 0, 0, 0.2353]], "relaxed_in": "r²SCAN+rVV10", "starting_structure": "a calculated one from the Materials Project"}, "ground_state": {"method": "r²SCAN+rVV10", "program": "our DFT code", "energy_above_hull_meV_per_atom": 0, "magnetic_order_without_4f_moments": "none"}, "notes_on_the_results": {"notes": ["VASP then ran HSE06 on three of the defect's structures and on the perfect cell, with the atoms held. Those are the states that were stable in r²SCAN or might become so, and the hybrid hasn't tested any other charge. The valence-band top is the perfect cell's highest level, moved by HSE06's own step from its k-point to the true top, and the gap of 1.7 eV is HSE06's by our DFT code. These values leave out spin–orbit coupling, which narrows the ground state's gap by 0.09 eV. The 4f electrons of Dy are held in the core, so any band edge, level or trapping that they would bring is left out. The step from the perfect cell's highest filled level to the valence-band top is 0.71 eV, by two HSE06 runs in our DFT code on r²SCAN+rVV10's structures: the perfect supercell at its one k-point, and the crystal's own cell on a k-mesh. Having only one k-point shifts that level, usually downwards through the exact exchange, and counting the step from it cancels that error.", "As the Fermi level rises through the gap, the defect's charge goes from +2 to +1, then 0. (+2/+1) lies 0.63 eV above the valence-band top and 1.07 eV below the conduction-band bottom. (+1/0) lies 0.88 eV above the valence-band top and 0.82 eV below the conduction-band bottom. No negative state was found to be stable in the gap.", "Counting from the valence-band top, the study from r²SCAN+rVV10's energies, in the same gap, has (+2/+1) at 0.48 eV; (+1/0) at 0.82 eV.", "At a charge of +2, its 3 nearest Dy (at first 2.86 Å away) move about 0.3 Å outwards, and its 3 nearest Tl (at first 3.29 Å away) move about 0.15 Å outwards. At a charge of +1, with one unpaired electron and 59% of the atoms' spin on three Dy, its 3 nearest Dy (at first 2.86 Å away) move about 0.15 Å outwards, and its 3 nearest Tl (at first 3.29 Å away) move about 0.05 Å inwards. At a charge of 0, its 3 nearest Dy (at first 2.86 Å away) move about 0.1 Å outwards, and its 3 nearest Tl (at first 3.29 Å away) move about 0.35 Å inwards.", "No run was made at a negative charge, since the search stops where PBEsol shows no level of the defect's own for more electrons, so such a state isn't ruled out.", "The study in r²SCAN has these doubts, which the hybrid hasn't tested. With the Fermi level at the conduction-band bottom, Tl on Se's site and a distant vacancy of Tl together cost 2.5 eV less, so there this vacancy may turn into such a pair."]}, "run_times": {"this_property": ["Our DFT code, r²SCAN single point, 2 runs (4 atoms): 5 s (100 k-points) and 6 s (392 k-points) on 4 vCPUs (AMD EPYC).", "Our DFT code, r²SCAN single point with band energies, 4 runs (4 atoms): from 5 s (100 k-points, bands at 26 k-points) to 7 s (196 k-points, bands at 4 k-points) on 4 vCPUs, summing to 23 s.", "Our DFT code, HSE06 single point with band energies (4 atoms, 196 k-points, bands at 3 k-points): 51 s on 16 vCPUs (Intel Xeon).", "Our DFT code, r²SCAN DFPT Γ-point phonons, permittivity and Born charges with their ground state (4 atoms, 196 k-points, 256-point k-mesh for the field's response in a reduced basis, 2,376-point k-mesh for the sum of the electric susceptibility): 2.6 min on 16 vCPUs (Intel Xeon).", "pydefect, finite-size charge corrections, 8 runs: 2 to 3 s each on 4 vCPUs (AMD EPYC), summing to 19 s.", "Our DFT code, HSE06 single point of the perfect supercell for the step to the valence-band top (48 atoms, 1 k-point): 27 s on 16 vCPUs (Intel Xeon).", "Our DFT code, HSE06 single point with band edges for the step to the valence-band top (4 atoms, 196 k-points): 14 s on 16 vCPUs (Intel Xeon).", "Its runs, timed or not, include those on the perfect crystal, and the semilocal search for the defect's structures."]}}